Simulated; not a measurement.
{"formula": "SiSe2", "space_group": "I4/mcm", "property": "point defect", "of": {"defect": "P on Si's site"}, "method": {"name": "HSE06 supercell at one k-point, with the atoms held where r²SCAN+rVV10 left them after a search in PBEsol, and corrected for its size", "program": "VASP 6.6.1, with our DFT code for the band gap and the permittivities, and pydefect 0.10.1 for the correction"}, "notes": ["Charges from +1 to −1 were calculated, in a supercell of 48 atoms whose images lie 11.8 Å apart. There, at one mean-value k-point, away from Γ, VASP relaxed eight defect structures with PBEsol, and then, with r²SCAN+rVV10, the best at each charge that the defect held. A relaxation stops, often at its first step in the second functional, once it is predicted to gain under 4 meV more in the first or 8 meV in the second, and that gain is counted. One that runs out of steps may have up to 50 meV left. The size correction (after Kumagai and Oba) uses a static permittivity of 4.2 to 9.0 by axis.", "Only the nearest neighbours are listed, so longer bonds may be left out.", "The remaining notes are on the crystal's structure and ground state.", "The gap in r²SCAN+rVV10 is typically 20 to 30% too narrow, by our tests."], "caution": "Some of these results are doubtful; see the notes after them.", "values": {"host_band_gap_eV": 2.5, "stable_charges": [1, 0, -1], "transition_levels": [{"charges": "+1/0", "above_valence_band_eV": 1.26, "below_conduction_band_eV": 1.24}, {"charges": "0/-1", "above_valence_band_eV": 1.75, "below_conduction_band_eV": 0.76}]}, "structure": {"cell": {"a": 7.822, "c": 5.91}, "sites": [["Si", "4b", 0, 0.5, 0.25], ["Se", "8h", 0.1573, 0.6573, 0]], "relaxed_in": "r²SCAN+rVV10", "starting_structure": "a calculated one from the Materials Project"}, "ground_state": {"method": "r²SCAN+rVV10", "program": "our DFT code", "energy_above_hull_meV_per_atom": 30, "magnetic_order": "none"}, "notes_on_the_results": {"notes": ["VASP then ran HSE06 on three of the defect's structures and on the perfect cell, with the atoms held. Those are the states that were stable in r²SCAN or might become so, and the hybrid hasn't tested any other charge. The valence-band top is the perfect cell's highest level, moved by r²SCAN's step from its k-point to the true top, and the gap of 2.5 eV is HSE06's by our DFT code.", "As the Fermi level rises through the gap, the defect's charge goes from +1 to 0, then −1. (+1/0) lies 1.26 eV above the valence-band top and 1.24 eV below the conduction-band bottom. (0/−1) lies 1.75 eV above the valence-band top and 0.76 eV below the conduction-band bottom.", "Counting from the valence-band top, the study from r²SCAN+rVV10's energies, in the same gap, has (+1/0) at 1.06 eV; (0/−1) at 1.72 eV.", "At a charge of +1, it has 4 Se at 2.23 Å, where Si had 4 Se at 2.28 Å. At a charge of 0, with one unpaired electron and 88% of the atoms' spin on four Se and one P, it has 4 Se at 2.34 Å, where Si had 4 Se at 2.28 Å. At a charge of −1, it has 3 Se at 2.28 to 2.40 Å, where Si had 4 Se at 2.28 Å (of which 1 Se is now 2.84 Å away), and lies 0.3 Å off the site.", "HSE06 often makes so wide a gap too narrow, by a few tenths of an eV or, in the widest, by over 2 eV, so levels may lie further from one edge or both than is given, and one just inside the true gap may be missed.", "The remaining notes are on the crystal's structure and ground state.", "The crystal lies 30 meV per atom above another structure of this formula, one built by analogy with a form of SiS₂, in space group P2_1/c, whose strongest bonds, judged by their lengths, form layers."], "on_the_method": {"known_error": "Twenty donors' levels were 0.13 eV from measured ones on average, but the eight deeper than 0.1 eV were 0.3 off and the worst 1.2."}}, "run_times": {"this_property": ["Our DFT code, r²SCAN single point, 2 runs (6 atoms): 5 s (45 k-points) and 7 s (256 k-points) on 4 vCPUs (AMD EPYC).", "Our DFT code, r²SCAN single point with band energies, 3 runs (6 atoms, 45 k-points): from 5 s (bands at 25 k-points) to 10 s (bands at 60 k-points) on 4 vCPUs (AMD EPYC), summing to 22 s.", "Our DFT code, HSE06 single point with band energies (6 atoms, 45 k-points, bands at 3 k-points): 19 s on 16 vCPUs (Intel Xeon).", "Our DFT code, r²SCAN single point with band energies (6 atoms, 5×5×5 k-mesh, bands at 4 k-points): 5 s on 4 vCPUs (Intel Xeon).", "Our DFT code, r²SCAN DFPT Γ-point phonons, permittivity and Born charges with their ground state (6 atoms, 96 k-points, further k-points of its own for the field's response): 21 s on 16 vCPUs (Intel Xeon).", "pydefect, finite-size charge corrections, 9 runs: 2 to 3 s each on 4 vCPUs, summing to 19 s.", "Its runs, timed or not, include those on the perfect crystal, and the semilocal search for the defect's structures."]}}